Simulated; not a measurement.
{"formula": "Pd2CuZn5", "space_group": "I4/mmm", "property": "Bader charges", "method": {"name": "r²SCAN, with Bader's analysis of the density", "program": "our DFT code", "known_error": "In our tests on over 100 crystals, our DFT code's and VASP's mean charges of an element differed by 0.01 e in the median, and by about 0.3 e at most, in perchlorates, where our DFT code's match a calculation with all the electrons."}, "notes": ["Sites are numbered by element in the order of the structure's list, and are given only where an element's atoms differ by 0.05 e or more.", "A Bader charge is not an oxidation state: in a salt it's usually smaller, and in an alloy it also counts how the atoms share the space.", "Our own script averages the atoms' charges, and gives any maximum of the density on a bond between two like atoms of a non-metal or metalloid to those atoms.", "Electrons between the atoms, as in an electride, count as an atom's unless the density has a maximum there."], "values": {"mean_charges_e": {"Pd": -0.55, "Cu": -0.16, "Zn": 0.25}, "charges_of_unlike_sites_e": {"Zn1": 0.06, "Zn2": 0.3}, "mean_basin_volumes_Å3": {"Pd": 16.9, "Cu": 13.3, "Zn": 12.3}}, "structure": {"cell": {"a": 4.322, "c": 11.651}, "sites": [["Pd", "4e", 0, 0, 0.2507], ["Cu", "2a", 0, 0, 0], ["Zn", "2b", 0, 0, 0.5], ["Zn", "8g", 0, 0.5, 0.1229]], "relaxed_in": "r²SCAN", "starting_structure": "a calculated one from the Alexandria database"}, "ground_state": {"method": "r²SCAN", "program": "our DFT code", "energy_above_hull_meV_per_atom": 53, "magnetic_order": "none"}, "run_times": {"this_property": ["Our DFT code, r²SCAN single point with Bader charges (8 atoms, 864 k-points): 27 s on 4 vCPUs (AMD EPYC)."]}}